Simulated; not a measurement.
{"formula": "BiTa7O19", "space_group": "P-6c2", "property": "point defect", "of": {"defect": "interstitial H"}, "method": {"name": "HSE06 supercell at one k-point, with the atoms held where r²SCAN left them after a search in PBEsol, and corrected for its size", "program": "VASP 6.6.1, with our DFT code for the band gap and the permittivities, and pydefect 0.10.1 for the correction", "known_error": "Hydrogen's levels were 0.09 eV from measured ones on average in eight semiconductors, though in wide gaps it came out deep where a shallow state is also seen."}, "notes": ["Charges from +1 to −1 were calculated, in a supercell of 162 atoms whose images lie 10.8 Å apart. There, at one mean-value k-point, away from Γ, VASP relaxed eleven defect structures with PBEsol, and then, with r²SCAN, the best at each charge that the defect held. A relaxation stops, often at its first step in the second functional, once it is predicted to gain under 4 meV more in the first or 8 meV in the second, and that gain is counted. One that runs out of steps may have up to 50 meV left. The size correction (after Kumagai and Oba) uses a static permittivity of 40 to 75 by axis.", "Only its likeliest places were calculated, so a lower one may have been missed. Only the nearest neighbours are listed, so longer bonds may be left out.", "In such a compound of Bi and Ta, HSE06's gap may be too wide as well as too narrow, and the levels' depths err with it.", "The remaining notes are on the crystal's structure and ground state.", "With spin–orbit coupling a gap in r²SCAN is usually too narrow, so it needn't be nearer the real one than the gap without."], "caution": "The crystal's structure or ground state is in some doubt; see the notes after the results.", "structure": {"cell": {"a": 6.226, "c": 20.055}, "sites": [["Bi", "2a", 0, 0, 0], ["Ta", "2c", "1/3", "2/3", 0], ["Ta", "12l", 0.0266, 0.3341, 0.1564], ["O", "4g", 0, 0, 0.134], ["O", "4h", "1/3", "2/3", 0.1669], ["O", "6k", 0.0437, 0.2922, 0.25], ["O", "12l", 0.0991, 0.3832, 0.0571], ["O", "12l", 0.4209, 0.0875, 0.6537]], "relaxed_in": "r²SCAN", "starting_structure": "a measured one from the Crystallography Open Database"}, "values": {"host_band_gap_eV": 4.42, "stable_charges": [1, -1], "transition_levels": [{"charges": "+1/-1", "above_valence_band_eV": 3.74, "below_conduction_band_eV": 0.67}]}, "ground_state": {"method": "r²SCAN", "program": "our DFT code", "energy_above_hull_meV_per_atom": 0, "magnetic_order": "none"}, "notes_on_the_results": {"notes": ["VASP then ran HSE06 on four of the defect's structures and on the perfect cell, with the atoms held. Those are the states that were stable in r²SCAN or might become so, and the hybrid hasn't tested any other charge. The valence-band top is the perfect cell's highest level, moved by r²SCAN's step from its k-point to the true top, and the gap of 4.4 eV is HSE06's by our DFT code. These values leave out spin–orbit coupling, which narrows the ground state's gap by 0.31 eV.", "As the Fermi level rises through the gap, the defect's charge goes from +1 to −1. (+1/−1) lies 3.74 eV above the valence-band top and 0.67 eV below the conduction-band bottom. It takes more than one electron at once (negative U), and there the charge 0 lies 0.56 eV higher.", "Counting from the valence-band top, the study from r²SCAN's energies, in the same gap, has (+1/−1) at 3.64 eV.", "At a charge of +1, it has 1 O at 0.97 Å. At a charge of −1, it has 1 Bi at 1.80 Å.", "The remaining notes are on the crystal's structure and ground state.", "The ground state's band edges weren't searched for again with spin–orbit coupling, so its gap with that may be too wide.", "Without spin–orbit coupling, a wide gap in r²SCAN of an oxide of Bi is typically within about 10% of the measured edge of absorption."]}, "run_times": {"this_property": ["Our DFT code, r²SCAN single point (54 atoms, 32 k-points): 49 s on 4 vCPUs (AMD EPYC).", "Our DFT code, HSE06 single point with band energies (54 atoms, 9 k-points, bands at 1 k-point): 3.2 min on 16 vCPUs (AMD EPYC).", "Our DFT code, r²SCAN single point with band energies (54 atoms, 50 k-points, bands at 4 k-points): 45 s on 4 vCPUs (Intel Xeon 6975P-C).", "Our DFT code, r²SCAN DFPT Γ-point phonons, permittivity and Born charges with their ground state (54 atoms, 32 k-points, further k-points of its own for the field's response): 8.1 min on 16 vCPUs (AMD EPYC).", "pydefect, finite-size charge corrections, 20 runs: 2 to 7 s each on 4 vCPUs, summing to 79 s.", "Its runs, timed or not, include those on the perfect crystal, and the semilocal search for the defect's structures."]}}